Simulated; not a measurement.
{"formula": "Li2MnV2S6", "space_group": "C2/m", "property": "relaxed structure and formation energy", "method": {"name": "r²SCAN", "program": "dft", "known_error": "On magnetic metals in our tests, it missed measured formation enthalpies by 0.08 eV per atom and volumes by 2% on average. Its competing phases and elements may have used any of our builds. Put on one zero, their energies agreed within 0.13 meV per atom in nine of ten, but about one magnetic run in fifty ended in another state."}, "notes": ["A learned potential took the relaxation's first steps, and DFT finished it. No distortion of lower symmetry was looked for, except any that an order of spins or orbitals brings, so the crystal may be unstable against one.", "The hull is built from a list of measured and predicted phases of these elements, in the same method. Most of those were relaxed by a learned potential and then loosely by DFT, which in a few left the potential's cell as it was.", "In our tests the cohesive energies of 22 transition metals missed by 0.4 eV per atom on average, and a compound carries its elements' errors in proportion.", "A label such as S1 counts that element's sites, in the structure's order.", "Our list of phases has no other structure of this formula, so none was compared.", "Without a U, r²SCAN can turn an insulating sulfide or selenide with moments into a metal, as r²SCAN did GaV₄S₈ in our tests, though most such metals had no gap in HSE06 either.", "r²SCAN can give a metal moments that are too large, or that the real one lacks, and can choose the wrong order."], "caution": "Some of these results are doubtful; see the notes after them.", "structure": {"cell": {"a": 6.066, "b": 10.309, "c": 6.304, "beta": 106.89}, "sites": [["Li", "4g", 0, 0.176, 0], ["Mn", "2c", 0, 0, 0.5], ["V", "4h", 0, 0.3474, 0.5], ["S", "4i", 0.2564, 0, 0.2681], ["S", "8j", 0.2251, 0.1669, 0.7168]], "relaxed_in": "r²SCAN", "before_relaxation": {"source": "a calculated one from the Alexandria database", "space_group": "C2/m", "cell": {"a": 5.663, "b": 10.025, "c": 6.523, "beta": 104.79}, "sites": [["Li", "4g", 0, 0.1764, 0], ["Mn", "2c", 0, 0, 0.5], ["V", "4h", 0, 0.3624, 0.5], ["S", "4i", 0.2493, 0, 0.2559], ["S", "8j", 0.2219, 0.1698, 0.7103]]}}, "values": {"formation_energy_eV_per_atom": -1.199, "energy_above_hull_meV_per_atom": 14, "cohesive_energy_eV_per_atom": 4.24, "band_gap_eV": 0.0, "states_at_fermi_level_per_eV_per_atom": 0.22, "unenhanced_sommerfeld_coefficient_mJ_per_K2_per_mol_of_atoms": 0.51, "density_g_per_cm3": 3.2, "volume_Å3_per_atom": 17.15, "magnetic_order": "ferromagnetic", "kind_of_order_is_decided_in_this_method": false, "net_moment_μB_per_formula_unit": 7.0, "dimensions_of_bonding": 3, "is_polar": false, "nearest_neighbours_Å": {"V–S": 2.35, "Mn–S": 2.37, "Li–S": 2.55}, "neighbours": {"Li": "6 S (2 at 2.55, 2 at 2.62 and 2 at 2.65 Å) [LiS₆ octahedron, angles 81 to 104°]", "Mn": "6 S (4 at 2.37 and 2 at 2.42 Å) [MnS₆ octahedron, angles 87 to 93°]", "V": "6 S (2 at 2.35, 2 at 2.45 and 2 at 2.47 Å) and 1 V at 3.15 Å [VS₆ octahedron, angles 82 to 96°]", "S1": "2 V at 2.35 Å, 1 Mn at 2.42 Å and 2 Li at 2.65 Å", "S2": "1 Mn at 2.37 Å, 2 V at 2.45 and 2.47 Å and 2 Li at 2.55 and 2.62 Å"}, "shortest_distances_of_other_pairs_Å": {"Li–Li": 3.4, "Mn–V": 3.42, "Li–V": 3.61, "Li–Mn": 3.64}, "lowest_mixture_of_other_formulas": [{"formula": "LiV2S4", "space_group": "C2/m", "share_of_atoms": 0.636, "formation_energy_eV_per_atom": -1.241, "structure_is_from": "Alexandria"}, {"formula": "LiMnS2", "space_group": "Pnnm", "share_of_atoms": 0.364, "formation_energy_eV_per_atom": -1.166, "structure_is_from": "our own calculations"}], "energy_above_that_mixture_meV_per_atom": 14}, "notes_on_the_results": {"notes": ["The states at the Fermi level are averaged over about 0.1 eV. Its bands overlap so little that this average may be what gives it most of them, so they and the Sommerfeld coefficient are only rough.", "Through its 6 S, Li shares edges with 3 Li, 2 Mn and 4 V, and corners with 2 Mn and 4 V. Through its 6 S, Mn shares edges with 4 Li and 6 V, and corners with 4 Li. Through its 6 S, V shares edges with 4 Li, 3 Mn and 3 V, and corners with 4 Li.", "The formation energy is relative to bcc Li, antiferromagnetic δ-Mn (lower in r²SCAN than its usual form), bcc V and orthorhombic S₈.", "The magnetic order is undecided, since the lowest states are too close to rank with confidence.", "It has no gap, as the valence and conduction bands overlap, by at least 0.08 eV."]}, "run_times": {"relaxation_and_ground_state": ["The learned potential PET-OMat, first guess at the structure, which DFT may not use (11 atoms): 8 s on 4 vCPUs (Intel Xeon).", "r²SCAN single point (11 atoms, 60 k-points, spin-polarised): 23 s on 4 vCPUs (Intel Xeon).", "r²SCAN single point, 21 runs (spin-polarised): from 6 s (11 atoms, 252 k-points, light settings) to 93 s (22 atoms, 144 k-points, light settings) on 16 vCPUs, summing to 11 min.", "r²SCAN relaxation, 6 runs (spin-polarised): from 14 s (11 atoms, 192 k-points, 2 steps) to 1.7 min (22 atoms, 108 k-points, 12 steps) on 16 vCPUs (Intel Xeon), summing to 5.4 min.", "r²SCAN single point with band energies, 4 runs (11 atoms, 512 k-points, spin-polarised): from 19 s (bands at 30 k-points) to 37 s (bands at 366 k-points) on 16 vCPUs (Intel Xeon), summing to 1.7 min.", "Together these used 4.7 vCPU-hours."]}}